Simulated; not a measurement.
{"formula": "K2PdVS4", "space_group": "Fddd", "property": "magnetic ground state among collinear orders", "method": {"name": "r²SCAN+rVV10", "program": "dft", "known_error": "On metals with no moment on V to Ni or in an f shell in our tests, it told rightly whether a magnet has a net moment or is an antiferromagnet in 4 of 7, gave moments to 7 of 18 that have no magnetic order, and made weak magnets' moments several times too large. Its competing phases and elements may have used any of our builds. Put on one zero, their energies agreed within 0.13 meV per atom in nine of ten, but about one magnetic run in fifty ended in another state."}, "notes": ["The moments are spins alone, and a site's is that within a sphere whose radius is about 0.4 of its atom's shortest bond."], "caution": "Some of these results are doubtful; see the notes after them.", "values": {"magnetic_order": "antiferromagnetic", "kind_of_order_is_decided_in_this_method": false, "net_moment_μB_per_formula_unit": 0.0, "site_moments_μB": {"Pd": [0.15, -0.15]}, "list_of_orders": [{"order": "parallel spins", "energy_meV_per_magnetic_atom": 0}, {"order": "the ground state's order (spins opposed in all of the Pd–Pd pairs at 6.45 Å)", "energy_meV_per_magnetic_atom": 0.3}, {"order": "no moments", "energy_meV_per_magnetic_atom": 3.2}]}, "structure": {"origin_choice": 2, "cell": {"a": 5.564, "b": 12.794, "c": 21.698}, "sites": [["K", "16g", 0.125, 0.125, 0.3024], ["Pd", "8a", 0.125, 0.125, 0.125], ["V", "8b", 0.125, 0.125, 0.625], ["S", "32h", 0.0983, 0.272, 0.8189]], "relaxed_in": "r²SCAN+rVV10", "starting_structure": "a calculated one from the Alexandria database"}, "ground_state": {"method": "r²SCAN+rVV10", "program": "dft", "energy_above_hull_meV_per_atom": 82}, "notes_on_the_results": {"notes": ["By their coarse meshes of k-points, the list's energies can be several meV off.", "The magnetic order is undecided, since the lowest states are too close to rank with confidence. The values are for one of them. Spins are parallel out to 5.56 Å, and opposed in all of the Pd–Pd pairs at 6.45 Å and in none at 6.98 Å. The spins form alternating (001) layers, 5.4 Å apart. Only some starts reach its moments, and DFT often gives such a metal moments that the real one lacks, so this one's may not be real.", "This is the lowest state found from seven collinear starts. The list's distances and energies, per Pd, are from rougher runs with fewer k-points, on the structure relaxed from parallel spins. With the full k-points, and relaxed only where that promised a gain, this state lies 0.2 meV per Pd below parallel spins. Relaxing this order promised next to no gain, so its structure is the one to which the parallel start relaxed."]}}